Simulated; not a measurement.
{"formula": "Sr2(HF)2(HF2)2(PF6)F", "space_group": "P4_122", "property": "spin–orbit splittings at the band edges", "method": {"name": "r²SCAN with spin–orbit coupling", "program": "dft", "known_error": "In our tests on 11 semiconductors with no atom heavier than tellurium, r²SCAN's split-off energies were typically 5% under the measured ones (in Carrier and Wei, arXiv:cond-mat/0403409), while its gaps are usually too narrow, and its spin splittings have had only one test against measurement (Sakano et al., arXiv:1205.3005)."}, "notes": ["The bands, and so the gap, were made self-consistent with spin–orbit coupling, with no atom moved.", "The remaining notes are on the crystal's structure and ground state.", "The gap of a halide in r²SCAN is typically 25 to 35% too narrow, by our tests."], "structure": {"cell": {"a": 7.371, "c": 17.915}, "sites": [["Sr", "8d", 0.2574, 0.2613, 0.041], ["P", "4a", 0, 0.7711, 0], ["H", "8d", 0.1115, 0.3613, 0.8734], ["H", "8d", 0.3848, 0.4662, 0.1933], ["F", "4b", 0.5, 0.487, 0], ["F", "8d", 0.0508, 0.2276, 0.5878], ["F", "8d", 0.0635, 0.2894, 0.9274], ["F", "8d", 0.0722, 0.1508, 0.2645], ["F", "8d", 0.1508, 0.3826, 0.4849], ["F", "8d", 0.1602, 0.4313, 0.8223], ["F", "8d", 0.2937, 0.4435, 0.1543]], "relaxed_in": "r²SCAN", "starting_structure": "a measured one from the Crystallography Open Database"}, "values": {"r²SCAN_gap_without_the_coupling_eV": 8.55, "r²SCAN_gap_with_the_coupling_eV": 8.55, "valence_top_at": "Γ", "conduction_bottom_at": "Γ", "valence_spin_splitting_meV": 0, "conduction_spin_splitting_meV": 0, "conduction_spin_splitting_coefficient_α_eV_Å": "under 0.05"}, "ground_state": {"method": "r²SCAN", "program": "dft", "energy_above_hull_meV_per_atom": 0, "magnetic_order": "none"}, "notes_on_the_results": {"notes": ["Without the coupling, neither edge is a threefold level that lies clear of the other bands, so no split-off energy is given.", "Spins at the valence edge: the band's two branches lie within 1 meV of each other. At Γ the level is fourfold, or nearly, so no one linear coefficient describes it.", "Spins at the conduction edge: the band's two branches lie within 1 meV of each other. Near Γ they have no splitting that is linear in k, or one with a coefficient under 0.05 eV Å."]}, "run_times": {"this_property": ["r²SCAN+SOC single point with band energies (80 atoms, 18 k-points, with a search for the band edges over many further k-points): 5.4 min on 16 vCPUs (AMD EPYC)."]}}